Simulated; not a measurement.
{"step": "Zn(C2H5)Cl* → Zn(C2H5)* + Cl*", "face": "Rh(111)", "about": "Part of a network of reactions for the thermal atomic layer deposition of Rh on itself. The slab was cut from the crystal at rev-vdW-DF2's lattice (a = 3.811 Å), and is 6.6 Å thick, with its lowest 50% of atoms held. In rev-vdW-DF2's tests of this slab with Cl, CO and an adatom, a finer k-mesh than the energies' moved an energy of adsorption by up to 0.01 eV (0.6%), a wider cell (where the site was the same) by 0.04 eV (2.1%), and more held layers by 0.06 eV (3.0%), where the percentages are of those energies' mean size. The clean slab has no moment in rev-vdW-DF2, but r²SCAN+rVV10 has a magnetic state that is 3 meV an atom lower, which isn't used.", "method": "Plane-wave PAW DFT in our DFT code. rev-vdW-DF2 made the structures and vibrations, from starts that learned potentials proposed, and r²SCAN+rVV10, optB88-vdW and RPBE are single points on those structures. optB88-vdW is close kin to rev-vdW-DF2, so their agreement shows little, and RPBE has no dispersion, so it binds large fragments too weakly. A star marks what is adsorbed. Each fragment is alone in its cell on a clean face, where a film that grows is crowded and rough. Energies are electronic, with no zero-point energy unless they say so. The slab is Rh64, with its lowest 32 atoms held, in a cell of 1.01 nm² by 25 Å, with a dipole correction. Its k-mesh is 2×2 shifted for structures and 3×3 shifted for energies, which are extrapolated from a Gaussian smearing of 0.2 eV. Each energy had a search for lower electronic states. rev-vdW-DF2's also tested for a magnet, and the other methods have spin only where it found one. Wavenumbers are with the slab held still, so by the reduced mass the stretch of a bond to one of its atoms is too low, by up to about half where that atom is much the lighter. Reactants and products are each at their lowest found, and apart, from runs that aren't among those timed here. Free molecules and solids were relaxed in rev-vdW-DF2 too, in cells and meshes of their own, and each method has one cutoff for them and the slab. Atoms count as bonded within 1.22 times the sum of their covalent radii plus 0.1 Å, and hollows of different stacking aren't told apart.", "search": "The learned potential PET-MAD began 18 scans and 40 guesses with the bonds half made, and refined the lowest, which it also tried at 24 other places. Another learned potential climbed from 32 copies of the lowest tops. DFT tried 3 of the lowest paths, and a lower one may exist. Moves between sites and conformers are taken to be faster than the step. One calculator jumped between all these structures, which is the likely cause of any warning on its trajectory's energy.", "known_errors": ["Against 15 barriers of small molecules on Ru, Rh, Ir and NiAl, derived from measurements (three are those of functionals that match molecular beams, one of them RPBE), the mean absolute error was 0.41 eV (46% of the mean size) in rev-vdW-DF2, 0.50 (55%) in r²SCAN+rVV10, 0.35 (39%) in optB88-vdW and 0.16 (18%) in RPBE. On average rev-vdW-DF2 put the 7 from the gas 0.56 eV (77%) too low, the 5 splittings on the surface 0.29 eV (31%) too low and the 3 recombinations 0.28 eV (22%) too high. In rev-vdW-DF2, 29 differences between them of over 0.2 eV (0.87 on average) were 58% off, and 86% had the right sign. So rev-vdW-DF2 missed our pass mark (0.2 eV and 25%, with differences under 50% off and 85% right in sign). RPBE met it. Trends between faces are barely tested. No measured case had a halogen, a precursor or a large ligand, or was on Mo or a silicide.", "In all 26 whole reactions that were checked against tabulated enthalpies (of metal halides, carbonyls and RuO₄), all four methods put the way from the gaseous precursor to the film too far uphill, by a mean 1.6 to 1.9 eV a molecule (47% to 57% of the mean size). Their spread doesn't show this error, and how it's shared among the steps is unknown.", "A random 162 steps were searched again on PET-MAD alone, about three times as hard and from another seed. In rev-vdW-DF2 its top was over 0.1 eV lower (about 14% of a typical barrier) in 24, and that much higher in 11. Only 10 of the lower ones were converged saddles that lead to the products, and those were at most 0.5 eV lower.", "As a test of the program alone, VASP made r²SCAN+rVV10 single points on the same structures for 1099 steps of smaller fragments without spin. Its barriers differed from our DFT code's by a mean 0.004 eV (0.6% of their mean size), and by at most 0.03."], "outcome": "On the lowest proposed path DFT found no saddle, and its start relaxed straight to the products. The top is no stationary point: DFT relaxed it with its reacting coordinates held where PET-MAD's path was highest, and with springs on any other bond within the adsorbate that was about to part.", "top_above_the_free_molecule_eV": {"rev-vdW-DF2": -1.76, "r²SCAN+rVV10": -2.14, "optB88-vdW": -1.78, "RPBE": -0.59, "range": "1.55 eV, 99% of their mean size (0.38 eV without RPBE)", "signs": "agree"}, "rates": {"about": "By transition-state theory, at kT/h over the highest in free energy of the top and the two sides, with no tunnelling, diffusion or count of equivalent paths. Where two fragments meet, a constant is per site, and is to be multiplied by both coverages. The adsorbate's atoms vibrate harmonically on a rigid slab, with imaginary modes and those under 50 cm⁻¹ raised to that, which understates the entropy of what is loosely bound.", "°C": [200, 300, 400], "backward": {"rev-vdW-DF2_zero_point_change_to_the_top_eV": -0.01, "rev-vdW-DF2_prefactor_over_the_top_at_300_°C_per_s": "2.4e+12", "log10_rate_constant_per_s": {"rev-vdW-DF2": [9.1, 9.7, 10.1], "r²SCAN+rVV10": [9.3, 9.8, 10.2], "optB88-vdW": [9.4, 10.0, 10.3], "RPBE": [8.3, 9.0, 9.5], "range": [1.1, 1.0, 0.8], "range_without_RPBE": [0.3, 0.3, 0.2]}}}, "in_rev-vdW-DF2": {"apart": {"Zn(C2H5)*": "Zn to 3 Rh", "Cl*": "Cl to 3 Rh"}, "along_the_path": {"top": {"eV_against_the_top_on_the_structures_mesh": 0.0, "parting_Zn1–Cl9_Å": 2.72, "bonded": "Zn to 3 Rh; Cl to 3 Rh"}, "after": {"eV_against_the_top_on_the_structures_mesh": -0.23, "parting_Zn1–Cl9_Å": 4.16, "bonded": "Zn to 3 Rh; Cl to 3 Rh"}}, "at_the_top": {"bonds_to_the_slab_Å": {"Zn1–Rh(s)": [2.56, 2.62, 2.74], "Cl9–Rh(s)": [2.42, 2.46, 2.77]}, "own_bonds_Å": {"Zn1–C2": 1.98, "C2–H3": 1.1, "C2–H4": 1.1, "C2–C5": 1.53, "C5–H6": 1.1, "C5–H7": 1.1, "C5–H8": 1.1, "Zn1–Cl9": 2.72}, "bader_charge_e": -0.06, "bader_charges_e": {"Zn1": 0.59, "C2": -0.24, "H3": 0.0, "H4": 0.0, "C5": 0.04, "H6": -0.01, "H7": -0.01, "H8": -0.01, "Cl9": -0.42}, "work_function_eV": {"clean": 5.43, "with_it": 5.12}, "d_band_centre_of_the_bonded_atoms_when_clean_eV": -1.77, "largest_move_of_a_slab_atom_Å": 0.08, "wavenumbers_cm-1": "22i 26 36 61 68 76 123 143 207 223 231 487 609 887 919 984 1103 1202 1357 1401 1435 1438 2911 2948 2964 2976 3007", "structure_Å": "Zn1 0.00 0.00 2.12; C2 -0.60 -0.59 3.91; H3 0.30 -0.98 4.42; H4 -0.93 0.31 4.44; C5 -1.70 -1.64 3.80; H6 -2.02 -1.99 4.80; H7 -2.59 -1.25 3.28; H8 -1.37 -2.53 3.24; Cl9 1.47 2.29 2.04; Rh(s) -1.32 -0.53 -0.02; Rh(s) 1.44 -0.56 0.00; Rh(s) 0.05 1.83 0.08; Rh(s) 2.78 1.82 0.06; Rh(s) 1.41 4.18 0.02"}}, "notes": ["Zn(C2H5)Cl* has no energy, as it relaxed to Zn(C2H5)* + Cl*.", "No barrier was sought between the gas and its adsorbed state."], "run_times": ["a search for a fragment's poses with the learned potential PET-MAD (73 atoms): 761 s on 16 vCPUs (Intel Xeon).", "a search for a step's saddles with the learned potential PET-MAD (73 atoms): 650 s on 16 vCPUs (AMD EPYC).", "rev-vdW-DF2 search for a saddle and its ends in our DFT code, with the learned potential PET-MAD choosing the steps (73 atoms): 1,692 s on 16 vCPUs (AMD EPYC).", "rev-vdW-DF2 relaxation of a slab in our DFT code (64 atoms): 27 s on 16 vCPUs (AMD EPYC).", "rev-vdW-DF2 single point on a slab in our DFT code, with a search for lower electronic states, 3 runs (64 to 73 atoms): 18 to 288 s each on 16 vCPUs (AMD EPYC).", "r²SCAN+rVV10 single point on a slab in our DFT code, with a search for lower electronic states, 2 runs (64 to 73 atoms): 101 to 186 s each on 16 vCPUs (AMD EPYC).", "optB88-vdW single point on a slab in our DFT code, with a search for lower electronic states, 2 runs (64 to 73 atoms): 40 to 49 s each on 16 vCPUs (AMD EPYC).", "RPBE single point on a slab in our DFT code, with a search for lower electronic states, 2 runs (64 to 73 atoms): 29 to 51 s each on 16 vCPUs (AMD EPYC).", "searches for saddles and their ends with a learned potential, and not DFT (73 atoms): 26 s on one shared H100.", "rev-vdW-DF2 force constants of an adsorbate by finite differences in our DFT code, 2 runs (73 atoms): 349 to 1,015 s each on 16 vCPUs (AMD EPYC, Intel Xeon)."]}